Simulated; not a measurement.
{"formula": "Cs2K2RuO4", "space_group": "C2/m", "property": "relaxed structure and formation energy", "method": {"name": "r²SCAN", "program": "dft", "known_error": "On oxides and halides in our tests, it missed measured formation enthalpies by 0.07 eV per atom and volumes by 1% on average. Its competing phases and elements may have used any of our builds. Put on one zero, their energies agreed within 0.13 meV per atom in nine of ten, but about one magnetic run in fifty ended in another state."}, "notes": ["A learned potential took the relaxation's first steps, and DFT finished it. No distortion of lower symmetry was looked for, except any that an order of spins or orbitals brings, so the crystal may be unstable against one.", "The hull is built from a list of measured and predicted phases of these elements, in the same method. Most of those were relaxed by a learned potential and then loosely by DFT, which in a few left the potential's cell as it was.", "In our tests the cohesive energies of 22 transition metals missed by 0.4 eV per atom on average, and a compound carries its elements' errors in proportion.", "The formation energy is relative to bcc Cs, bcc K, hcp Ru and O₂ molecules.", "Our list of phases has no other structure of this formula, so none was compared.", "Its gap is called direct or indirect in the zone of the magnetic cell, which is twice as large as the crystal's primitive cell and folds its bands.", "The calculation leaves out spin–orbit coupling, which is strong on Ru, and can change or remove the moments, and with them the order and any gap.", "r²SCAN can choose the wrong magnetic order, or give one to a crystal that really has none."], "caution": "Some of these results are doubtful; see the notes after them.", "structure": {"cell": {"a": 10.307, "b": 6.506, "c": 6.175, "beta": 110.62}, "sites": [["Cs", "4i", 0.3856, 0, 0.1748], ["K", "4i", 0.1993, 0, 0.583], ["Ru", "2a", 0, 0, 0], ["O", "8j", 0.1115, 0.2053, 0.196]], "relaxed_in": "r²SCAN", "before_relaxation": {"source": "a calculated one, made by putting other elements into a structure from the Materials Project or the Crystallography Open Database and relaxing it with the learned potential PET-OMat", "space_group": "C2/m", "cell": {"a": 10.608, "b": 6.56, "c": 6.451, "beta": 112.67}, "sites": [["Cs", "4i", 0.386, 0, 0.1634], ["K", "4i", 0.2018, 0, 0.572], ["Ru", "2a", 0, 0, 0], ["O", "8j", 0.1143, 0.2052, 0.1907]]}}, "values": {"formation_energy_eV_per_atom": -1.38, "energy_above_hull_meV_per_atom": 7, "cohesive_energy_eV_per_atom": 3.68, "band_gap_eV": 0.65, "gap_is_direct": false, "least_direct_gap_eV": 0.74, "density_g_per_cm3": 4.36, "volume_Å3_per_atom": 21.53, "magnetic_order": "antiferromagnetic", "kind_of_order_is_decided_in_this_method": false, "net_moment_μB_per_formula_unit": 0.0, "dimensions_of_bonding": 3, "is_polar": false, "nearest_neighbours_Å": {"Ru–O": 1.89, "K–O": 2.61, "Cs–O": 2.98}, "neighbours": {"Cs": "6 O (2 at 2.98, 2 at 2.99 and 2 at 3.17 Å)", "K": "4 O (2 at 2.61 and 2 at 2.73 Å) [KO₄, all to one side, with angles of 62, 89, 93 and 141°]", "Ru": "4 O at 1.89 Å [RuO₄ square]", "O": "1 Ru at 1.89 Å, 2 K at 2.61 and 2.73 Å and 3 Cs (1 at 2.98, 1 at 2.99 and 1 at 3.17 Å)"}, "shortest_distances_of_other_pairs_Å": {"K–Ru": 3.46, "Cs–K": 3.48, "K–K": 3.67, "Cs–Cs": 3.71, "Cs–Ru": 3.73}, "lowest_mixture_of_other_formulas": [{"formula": "Cs4RuO4", "space_group": "I4/m", "share_of_atoms": 0.5, "formation_energy_eV_per_atom": -1.359, "structure_is_from": "OQMD"}, {"formula": "K4RuO4", "space_group": "I4/m", "share_of_atoms": 0.5, "formation_energy_eV_per_atom": -1.415, "structure_is_from": "our own calculations"}], "energy_above_that_mixture_meV_per_atom": 7}, "notes_on_the_results": {"notes": ["The magnetic order is undecided, since the lowest states are too close to rank with confidence.", "The gap depends on the order: in r²SCAN and on the same k-points, another state, with a net moment of 2.0 μB per formula unit, has a gap that is 0.12 eV narrower.", "Without a U, the gap in r²SCAN of a compound with moments on an open d shell can be several times too narrow."]}, "run_times": {"relaxation_and_ground_state": ["The learned potential PET-MAD, first guess at the structure, which DFT may not use (9 atoms): 15 s on 4 vCPUs (AMD EPYC).", "r²SCAN single point, 7 runs: from 5 s (9 atoms, 48 k-points, spin-polarised) to 26 s (18 atoms, 32 k-points, spin-polarised, light settings) on 4 vCPUs, summing to 81 s.", "r²SCAN single point, 4 runs (spin-polarised): from 5 s (18 atoms, 32 k-points, light settings) to 27 s (18 atoms, 96 k-points) on 16 vCPUs (AMD EPYC), summing to 49 s.", "r²SCAN relaxation (9 atoms, 96 k-points, spin-polarised, 7 steps): 15 s on 16 vCPUs (AMD EPYC).", "r²SCAN single point with band energies, 2 runs (18 atoms, 96 k-points, spin-polarised): 31 s (bands at 51 k-points) and 47 s (bands at 194 k-points) on 16 vCPUs (Intel Xeon).", "Together these used 44 vCPU-minutes."]}}